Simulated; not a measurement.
{"formula": "C15H13Br2ClN2O3", "space_group": "P-1", "property": "orbital make-up of the electronic states", "method": {"name": "r²SCAN+rVV10, with Löwdin's projections of the states", "program": "our DFT code", "known_error": "In our tests on 61 crystals, our DFT code and VASP agreed within 0.05 eV on a centre and 1 point on a share nine times in ten, but another choice of orbitals often changes a share by 10 to 60% of itself, and typically moves a centre by 0.1 eV, or by 0.3 for an early metal's d and 0.7 for a metal's p."}, "notes": ["Our DFT code projects the states on free atoms' orbitals, made orthogonal by Löwdin's method, and our own script averages over energy, so counts and shares are approximate.", "A shell's centre is the mean energy of the middle 80% of its filled states, over all its element's atoms, and its marks are the means around their 10% and 90% points. Its count includes its share of the bonds, so a formally empty shell has one too.", "Energies are from the valence-band top, and states are counted down to −12 eV. A shell may have gaps between its marks, so its centre is a mean and needn't be a level. Weight in a distant band can pull a mark far out, and the centre too.", "The shares of the highest filled and the lowest empty state are means over any states that are degenerate with them. Those within 0.3 eV can differ, since a flatter band nearby can outweigh that state.", "The rest of the states lies in shells that aren't named, such as most elements' outer s, or in no orbital, as between the atoms.", "These states are calculated without spin–orbit coupling, which would split Br 4p.", "The remaining notes are on the crystal's structure and ground state.", "In a crystal of molecules, the gap in r²SCAN+rVV10 was typically 35 to 45% narrower than by G₀W₀ in our tests."], "caution": "Some of these results are doubtful; see the notes after them.", "values": {"filled_shells": {"C 2p": {"electrons_per_atom": 2.7, "centre_eV": -5.27, "lower_mark_eV": -9.5, "upper_mark_eV": -1.3}, "H 1s": {"electrons_per_atom": 0.6, "centre_eV": -6.15, "lower_mark_eV": -10.1, "upper_mark_eV": -2.9}, "O 2p": {"electrons_per_atom": 4.6, "centre_eV": -4.22, "lower_mark_eV": -8.2, "upper_mark_eV": -1.4}, "N 2p": {"electrons_per_atom": 3.3, "centre_eV": -5.68, "lower_mark_eV": -10.6, "upper_mark_eV": -1.1}, "Br 4p": {"electrons_per_atom": 5.0, "centre_eV": -2.64, "lower_mark_eV": -5.7, "upper_mark_eV": -1.2}, "Cl 3p": {"electrons_per_atom": 5.1, "centre_eV": -3.49, "lower_mark_eV": -6.7, "upper_mark_eV": -1.5}}, "shares_within_0.3_eV_of_the_valence_band_top_percent": {"C 2p": 52, "Br 4p": 19, "O 2p": 16, "N 2p": 12, "the rest": 1}, "shares_within_0.3_eV_of_the_conduction_band_bottom_percent": {"C 2p": 73, "N 2p": 12, "O 2p": 11, "the rest": 4}, "shares_of_the_highest_filled_state_percent": {"C 2p": 47, "N 2p": 23, "O 2p": 15, "Br 4p": 13, "the rest": 1}, "shares_of_the_lowest_empty_state_percent": {"C 2p": 71, "N 2p": 13, "O 2p": 12, "the rest": 4}}, "structure": {"cell": {"a": 8.834, "b": 8.936, "c": 11.16, "alpha": 97.29, "beta": 111.64, "gamma": 99.88}, "sites": [["C", "2i", 0.0374, 0.0704, 0.2108], ["C", "2i", 0.0569, 0.5744, 0.227], ["C", "2i", 0.0528, 0.1615, 0.1224], ["C", "2i", 0.0833, 0.3902, 0.4155], ["C", "2i", 0.0777, 0.6071, 0.6767], ["C", "2i", 0.1002, 0.297, 0.5144], ["C", "2i", 0.0855, 0.51, 0.7665], ["C", "2i", 0.1828, 0.0525, 0.3086], ["C", "2i", 0.1801, 0.9632, 0.4112], ["C", "2i", 0.213, 0.5671, 0.3165], ["C", "2i", 0.2082, 0.2334, 0.1277], ["C", "2i", 0.2275, 0.4792, 0.4116], ["C", "2i", 0.3403, 0.1245, 0.3157], ["C", "2i", 0.3522, 0.2136, 0.2249], ["C", "2i", 0.4065, 0.0695, 0.8584], ["H", "2i", 0.0468, 0.645, 0.1538], ["H", "2i", 0.0859, 0.1196, 0.6714], ["H", "2i", 0.0864, 0.9811, 0.796], ["H", "2i", 0.2247, 0.304, 0.589], ["H", "2i", 0.1846, 0.7505, 0.6056], ["H", "2i", 0.2162, 0.3054, 0.058], ["H", "2i", 0.314, 0.036, 0.6633], ["H", "2i", 0.3491, 0.4756, 0.4828], ["H", "2i", 0.3977, 0.1489, 0.9369], ["H", "2i", 0.3664, 0.9496, 0.8666], ["H", "2i", 0.4511, 0.1091, 0.3929], ["H", "2i", 0.4743, 0.2698, 0.2304], ["H", "2i", 0.4632, 0.9087, 0.1307], ["O", "2i", 0.219, 0.6916, 0.679], ["O", "2i", 0.3012, 0.0989, 0.7359], ["O", "2i", 0.3092, 0.9661, 0.5064], ["N", "2i", 0.0288, 0.8759, 0.3971], ["N", "2i", 0.0341, 0.7905, 0.489], ["Br", "2i", 0.2993, 0.494, 0.8816], ["Br", "2i", 0.4078, 0.6775, 0.303], ["Cl", "2i", 0.128, 0.8126, 0.997]], "relaxed_in": "r²SCAN+rVV10", "starting_structure": "a measured one from the Crystallography Open Database"}, "ground_state": {"method": "r²SCAN+rVV10", "program": "our DFT code", "energy_above_hull_meV_per_atom": 316, "magnetic_order": "none"}, "notes_on_the_results": {"notes": ["What a shell has below the lowest energy that is counted, as in the 2s bands of N, O and F, is left out, so its count can be short. That limit may run through a band here, so the marks and centres of H 1s and N 2p may depend on it.", "The remaining notes are on the crystal's structure and ground state.", "Its volume ends 7% smaller than in the measured structure from which it began. The calculation leaves out thermal and zero-point expansion."]}, "run_times": {"this_property": ["Our DFT code, r²SCAN+rVV10 single point with density of states (72 atoms, 36 k-points, 294-point k-mesh for the density of states): 5.5 min on 16 vCPUs (Intel Xeon)."]}}